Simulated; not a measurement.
{"formula": "Ni2PdNpO8", "space_group": "Cmmm", "property": "band gap", "method": {"name": "HSE06, without phonons or spin–orbit coupling", "program": "dft", "known_error": "We have no test on such magnets, and in our tests on four magnetic dioxides of actinides HSE06 missed the measured gap by 0.3 eV on average."}, "notes": ["The least direct gap is taken within one spin.", "HSE06's band edges were sought on its k-mesh, at points where the ground state's bands lie at or near their edges, and where its own levels pointed to a narrower gap. So a place that symmetry doesn't fix is usually taken from those bands, and is only rough.", "HSE06 with spin–orbit coupling isn't set up here for magnets.", "Spin–orbit coupling, which is left out, splits a partly filled f shell, and may change this gap markedly.", "Coordinates of k are in the reciprocal axes of the conventional cell.", "The remaining notes are on the crystal's structure and ground state.", "A partly filled 5f shell has several states in r²SCAN, and a calculation can end in one that is up to 0.1 eV per atom above the lowest, with another gap and another ranking of the magnetic orders.", "The ground state's moments on neptunium are the spins alone, without the orbital moments that spin–orbit coupling brings. The real moments on neptunium, and their order, may be quite different, or they may vanish.", "r²SCAN puts the filled 5f levels of neptunium too high and the empty ones too low, which can close a gap, and then makes its magnetic order unreliable.", "r²SCAN+U can choose the wrong magnetic order, or give one to a crystal that really has none."], "caution": "Some of these results are doubtful; see the notes after them.", "values": {"band_gap_eV": 0.47, "gap_type": "between opposite spins", "valence_top_at": "near k = (0.33, 0, 0)", "conduction_bottom_at": "zone-boundary point k = (0, 1, 0.5)", "least_direct_gap_eV": 0.86, "least_direct_gap_at": "near k = (0, 0.88, 0.5)", "band_gap_with_spin_orbit_eV": null, "sizes_of_the_largest_moments_within_atomic_spheres_μB": {"Ni": 1.81, "Np": 1.06, "O": 0.75, "Pd": 0.13}}, "structure": {"cell": {"a": 6.42, "b": 6.692, "c": 6.195}, "sites": [["Ni", "4k", 0, 0, 0.241], ["Pd", "2b", 0.5, 0, 0], ["Np", "2c", 0.5, 0, 0.5], ["O", "4g", 0.1977, 0, 0], ["O", "4h", 0.1897, 0, 0.5], ["O", "8n", 0, 0.3024, 0.2431]], "relaxed_in": "r²SCAN+U (U = 2.4 eV on Ni)", "starting_structure": "a calculated one from the Alexandria database"}, "ground_state": {"method": "r²SCAN+U", "program": "dft", "energy_above_hull_meV_per_atom": 92, "band_gap_eV": 0.0, "band_gap_with_spin_orbit_eV": 0.0, "magnetic_order": "ferromagnetic"}, "notes_on_the_results": {"notes": ["The valence top is in the majority spin, and the conduction bottom in the other.", "HSE06's run for the gap ends with other moments than the ground state's: the net moment per formula unit goes from 5.00 to 7.00 μB.", "HSE06 can hold up moments and open a false gap in a compound of a 4d or 5d metal that is really a metal, as many ruthenates and molybdates are.", "The remaining notes are on the crystal's structure and ground state.", "The crystal comes out as a metal with its U, which suits insulators: a U favours moments, and an order of charges or orbitals that would open a gap can be missed."]}, "run_times": {"this_property": ["HSE06 single point with band energies, 4 runs (12 atoms, 108 k-points, spin-polarised): from 6.6 min (bands at 4 k-points) to 8.4 min (bands at 9 k-points) on 16 vCPUs (AMD EPYC), summing to 31 min.", "PBEsol+U single point, 5 runs (12 atoms, 32 k-points, spin-polarised): 14 to 18 s each on 4 vCPUs (Intel Xeon), summing to 79 s.", "PBEsol+U search for the lowest filling of the orbitals (12 atoms, 32 k-points, spin-polarised, light settings): 21 s on 4 vCPUs (Intel Xeon).", "Together these used 8.5 vCPU-hours."]}}